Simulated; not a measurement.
{"formula": "LaZnAsSe", "space_group": "R-3m", "property": "band gap under pressure", "method": {"name": "r²SCAN+rVV10, from cells of slightly less and more volume with the shape and atoms relaxed, at 0 K", "program": "dft", "known_error": "In our tests of r²SCAN on nine mostly stiff crystals without moments, the gap's dE/d ln V was on average 1.0 eV from the measured one and its dE/dP 7 meV per GPa, though a soft crystal's error per GPa can be many times that."}, "notes": ["Its molecules, chains or layers are only weakly bound to one another, so the modulus, and any slope per GPa, is rough."], "caution": "The crystal's structure or ground state is in some doubt; see the notes after the results.", "values": {"gap_slope_with_pressure_meV_per_GPa": -63.7, "gap_slope_with_log_volume_eV": 2.05, "least_direct_gap_slope_with_log_volume_eV": 2.36, "hydrostatic_bulk_modulus_GPa": 32.1}, "structure": {"cell": {"a": 4.312, "c": 39.488}, "sites": [["La", "6c", 0, 0, 0.093], ["Zn", "6c", 0, 0, 0.3096], ["As", "6c", 0, 0, 0.3745], ["Se", "6c", 0, 0, 0.2048]], "relaxed_in": "r²SCAN+rVV10", "starting_structure": "a calculated one from the Alexandria database"}, "ground_state": {"method": "r²SCAN+rVV10", "program": "dft", "energy_above_hull_meV_per_atom": 128, "band_gap_eV": 0.48, "magnetic_order": "none"}, "notes_on_the_results": {"notes": ["With 2% less and more volume (steps of 0.02 in ln V), and the shape and atoms relaxed, the pressure changes by +0.72 and −0.56 GPa, which is a bulk modulus of 32.1 GPa. Each 1% of volume changes a by 0.13% and c by 0.74%.", "The r²SCAN+rVV10 gap changes by −46 meV when squeezed and by +36 meV when stretched, so dE/d ln V is 2.05 eV and dE/dP is −63.7 meV per GPa.", "The least direct gap changes by −51 meV when squeezed and by +43 meV when stretched, so its dE/d ln V is 2.36 eV and its dE/dP is −73.4 meV per GPa.", "The remaining notes are on the crystal's structure and ground state.", "In r²SCAN+rVV10, a gap as narrow as this crystal's is often half the real one, or less."]}, "run_times": {"this_property": ["r²SCAN+rVV10 relaxation in a fixed cell, 5 runs (8 atoms, 196 k-points): from 5 s (1 step) to 12 s (4 steps) on 16 vCPUs (AMD EPYC), summing to 46 s.", "r²SCAN+rVV10 single point with band energies, 3 runs (8 atoms, 98 k-points, bands at 26 k-points): 11 to 12 s each on 4 vCPUs, summing to 35 s.", "Together these used 15 vCPU-minutes."]}}